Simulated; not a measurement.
{"property": "hyperfine couplings of a paramagnetic defect, as ESR and ENDOR would see them", "host": "anatase TiO₂", "formula": "TiO2", "defect": "Fe on a site of Ti", "symbol": "Fe_Ti", "charge": 1, "spin_S": "3/2", "method": "Every coupling is calculated by DFT, and not measured, in the plane-wave PAW program VASP 6.6.1 (a patched build), with the tensors as in Szász, Hornos, Marsman and Gali (Phys. Rev. B 88, 075202). Each is under its method's name: the screened hybrid HSE06; DD-PBE0, an unscreened hybrid with a share of 1/ε∞ = 0.166 of exact exchange (with ε∞ from r²SCAN in our DFT code); the meta-GGA r²SCAN; or the GGA PBEsol. With less exact exchange a trapped carrier tends to spread further. The cell has 162 sites, on r²SCAN's lattice from our DFT code, with the Γ point alone, a cutoff of 400 eV and the PAW files Fe_pv, O and Ti_sv. The starting structure and the spin came from an earlier search over sites, shapes and spins, in r²SCAN and HSE06 in our DFT code. HSE06 relaxed it at that spin, aiming at forces under 0.05 eV/Å. Each method was then made self-consistent at that one structure and spin, from HSE06's orbitals. The contact term includes VASP's perturbative term for the core's polarisation at Fe, O and Ti, which VASP finds with a GGA's potential in every method. No zero-field splitting is given, since this method can't give one for spins on heavier atoms or on separate anions. The calculation is scalar-relativistic, with no spin–orbit coupling, and so has no g shift and no orbital term. It has no vibrations either. Nuclear spins, moments and abundances are from EasySpin's table, after Stone (IAEA INDC(NDS)-0658 and 0650).", "lab_check": "For transition-metal guests' own nuclei, the method missed its check against 28 measured couplings: HSE06's median error in a coupling's size was 39%, with 8 within 30%. DD-PBE0's was 39%, r²SCAN's 51% and PBEsol's 48%. Even the 16 d³ and d⁵ ions of V to Fe, which have little orbital moment, were all too small in size in HSE06, by 30 to 57%. The 5 d⁷ and d⁸ ions of Co, Ni and Cu, whose orbital term is left out, were all too large, by 15 to 216%. For nuclei other than transition-metal guests' own, the method passed its check against 73 measured couplings of 45 centres: HSE06's median error in a coupling's size was 7%, with 65 within 30%. DD-PBE0's was 7%, r²SCAN's 10% and PBEsol's 19%. HSE06's median error in 16 measured quadrupole couplings' sizes was 8%, and 58 of 71 centres had the point group of their source's model. Signs weren't checked, and many of the measured values were read from abstracts or from others' tables. Another 8 measured centres have no finished calculation.", "known_error": "In tests in HSE06 on a few centres, the largest coupling of the atom with the most spin changed by up to 7% in a cell twice as large (5 centres, in SiC, AlN, Si₃N₄ and HfO₂), by up to 3% with a higher cutoff and finer grids (9 centres), and by under 1% when relaxed further (10). In the first two of those tests, weaker couplings changed by up to 11% and 6%. All of those were at the Γ point. For five more centres in smaller cells of InGaZnO₄, In₂O₃ and ZnO, three of them at a mean-value point, the higher cutoff and finer grids changed none by over 4%. In narrower gaps the spin reaches further, and the errors are larger: for Se⁺ in Si, in PBEsol, 512 sites on a mesh changed the nearest Si's coupling by about 20%, and a weaker one by over a factor of two. Each PAW file was tested on a few small radicals or free ions, against all-electron X2C in PySCF in the same functional, with the coupling's operator by our own code. Each isotope below has VASP's error in a for the worst test with s-like spin, and for the worst with pure p or d spin, whose a comes from polarisation alone, where there was such a test. Those errors are percentages of the all-electron HSE06 value, and a positive one lies on the side away from zero. With p or d spin, much of r²SCAN's and PBEsol's difference from HSE06 in a is this error in the core's treatment, so b and the atoms' spins compare the functionals more fairly. The field gradients weren't tested in that way. Quadrupole couplings of B, Zn, Ga, Ge and In may be somewhat off. Searching 47 defects again, with three times the random moves, found a state that was over 0.1 eV lower at 5 of their 154 stable charges (3%), all in oxides.", "definitions": "Couplings are for H = S·A·I, with the state's whole spin S, and include the sign of the isotope's magnetic moment. The isotropic part a is the contact term. The axial part b is half of the dipolar principal value of largest size, so an axial tensor has a + 2b along its axis and a − b across it. At g = 2, 28.0 MHz splits a line by 1 mT. Vzz is the electric field gradient's principal value of largest size, and η is |Vxx − Vyy|/|Vzz|. In the methods other than HSE06, b and Vzz are from the principal values whose axes lie nearest to HSE06's. An atom's spin is the net spin, in electrons, of all the space that is nearer to it than to any other atom, so a vacancy's is shared among its neighbours. The parts by angular momentum are those within its PAW sphere, which misses much of a diffuse orbital and can take in some of a neighbour's. Places are in Å from the defect's middle. They and the axes are in the Cartesian frame of the primitive cell below. A small v is a vacancy.", "notes": ["The search met a lower state, at this charge or another, in which the host had rearranged further or another defect had formed. That state wasn't taken as a start.", "Another state, with S = 5/2, was relaxed too, and in HSE06 lies 0.17 eV above this one.", "Spin lies in the d shell of Fe. Except in high-spin d⁵ and octahedral d³, the missing orbital term can change its couplings by up to a factor of three, or even their sign."], "structure_in_HSE06": {"in_words": "One Fe lies on a 6-fold site of Ti, with 6 O at 1.85 to 1.86 Å.", "atoms_as_element_x_y_z_spin": ["Fe 0.00 0.00 0.00 2.88", "O 0.00 0.00 -1.85 0.01", "O 0.00 0.00 1.85 0.01", "O 0.00 -1.82 -0.36 0.02", "O -1.82 0.00 0.36 0.02", "O 1.83 0.00 0.36 0.02", "O 0.00 1.83 -0.36 0.02"]}, "spin_on_all_atoms_by_element": {"HSE06": {"Fe": 2.88, "O": 0.08, "Ti": 0.04}, "DD-PBE0": {"Fe": 2.65, "O": 0.31, "Ti": 0.04}, "r²SCAN": {"Fe": 2.54, "O": 0.42, "Ti": 0.04}, "PBEsol": {"Fe": 2.28, "O": 0.66, "Ti": 0.07}}, "isotopes": {"⁵⁷Fe": {"I": "1/2", "γ/2π_MHz/T": 1.379, "natural_abundance_percent": 2.119, "tests_on_radicals": {"with pure d spin": {"all_electron_a_in_HSE06_MHz": -40.0, "VASP's_error_percent": {"HSE06": -3, "r²SCAN": 23, "PBEsol": 2}}}}, "¹⁷O": {"I": "5/2", "γ/2π_MHz/T": -5.774, "Q_barn": -0.0256, "natural_abundance_percent": 0.038, "tests_on_radicals": {"with s-like spin": {"all_electron_a_in_HSE06_MHz": -275, "VASP's_error_percent": {"HSE06": 3, "r²SCAN": 15, "PBEsol": 6}}, "with pure p spin": {"all_electron_a_in_HSE06_MHz": -58.8, "VASP's_error_percent": {"HSE06": 5, "r²SCAN": 69, "PBEsol": 19}}, "VASP's_error_in_b_in_HSE06_percent": 2}}, "⁴⁷Ti": {"I": "5/2", "γ/2π_MHz/T": -2.404, "Q_barn": 0.302, "natural_abundance_percent": 7.44, "tests_on_radicals": {"with pure d spin": {"all_electron_a_in_HSE06_MHz": 54.8, "VASP's_error_percent": {"HSE06": 21, "r²SCAN": -7}}, "with s-like spin": {"all_electron_a_in_HSE06_MHz": -40.1, "VASP's_error_percent": {"HSE06": -18, "r²SCAN": 28, "PBEsol": -20}}, "VASP's_error_in_b_in_HSE06_percent": 6}}}, "about_the_shells": "No symmetry was imposed on the runs. The approximate point group has those of the crystal's operations that keep the nearby atoms within 0.07 Å (0.2 Å in a flexible network, if its bonds match), and the main spins and their couplings within 15%, in HSE06 or on a mesh if one was run. Spins and tensors are averaged over it, since the supercell and its k-point often have less symmetry than the defect. Where they split like nuclei by more than that, the group found is too low. A shell is the nuclei of one element that lie about as far from the defect's middle and whose principal values match within about 5% of the largest, by symmetry or by chance. Its values are their mean, and its place, neighbours and axis are those of one of them. Only the defect's own atoms, those with the most spin and the most strongly coupled are given, and none that lies nearly as close to the defect's image in the next cell. The values are for one frozen structure, whose spin can be gathered on fewer atoms than ESR finds. A real centre that hops or tunnels between like distortions shows their average, and one on another of the host's sites may differ.", "approximate_point_group": "D2d", "shells": [{"nucleus": "⁵⁷Fe", "count": 1, "role": "the defect's own and the one with the most spin in HSE06", "place_Å": "0.00 0.00 0.00", "neighbours": "6 O at 1.85 to 1.86 Å", "spin_on_each_atom": {"HSE06": 2.884, "DD-PBE0": 2.65, "r²SCAN": 2.542, "PBEsol": 2.28}, "spin_in_its_sphere_in_HSE06": {"s": 0.015, "p": 0.033, "d": 2.823}, "isotropic_a_MHz": {"HSE06": -15.0, "DD-PBE0": -14.9, "r²SCAN": -12.6, "PBEsol": -13.6}, "core's_part_of_a_in_HSE06_MHz": -32.8, "axial_b_MHz": {"HSE06": -0.01, "DD-PBE0": 0.03, "r²SCAN": 0.01, "PBEsol": 0.06}, "principal_values_in_HSE06_MHz": [-15.0, -15.0, -15.0]}, {"nucleus": "¹⁷O", "count": 2, "place_Å": "0.00 0.00 -1.85", "from_the_nearest_atom_with_the_most_spin_Å": 1.85, "neighbours": "1 Fe at 1.85 Å and 2 Ti at 1.98 Å", "spin_on_each_atom": {"HSE06": 0.011, "DD-PBE0": 0.049, "r²SCAN": 0.065, "PBEsol": 0.098}, "spin_in_its_sphere_in_HSE06": {"s": 0.001, "p": 0.004}, "isotropic_a_MHz": {"HSE06": -4.1, "DD-PBE0": -3.73, "r²SCAN": -5.09, "PBEsol": -2.27}, "core's_part_of_a_in_HSE06_MHz": 0.53, "axial_b_MHz": {"HSE06": -6.64, "DD-PBE0": -6.94, "r²SCAN": -6.75, "PBEsol": -7.28}, "principal_values_in_HSE06_MHz": [-17.4, 8.44, -3.37], "quadrupole_coupling_eQVzz/h_MHz": {"HSE06": -5.07, "DD-PBE0": -4.46, "r²SCAN": -4.17, "PBEsol": -3.35}, "η_in_HSE06": 0.49}, {"nucleus": "¹⁷O", "count": 4, "place_Å": "0.00 -1.82 -0.36", "from_the_nearest_atom_with_the_most_spin_Å": 1.86, "neighbours": "1 Fe at 1.86 Å and 2 Ti at 2.01 to 2.02 Å", "spin_on_each_atom": {"HSE06": 0.018, "DD-PBE0": 0.049, "r²SCAN": 0.064, "PBEsol": 0.09}, "spin_in_its_sphere_in_HSE06": {"s": 0.001, "p": 0.007}, "isotropic_a_MHz": {"HSE06": -4.76, "DD-PBE0": -4.35, "r²SCAN": -5.8, "PBEsol": -3.19}, "core's_part_of_a_in_HSE06_MHz": 0.64, "axial_b_MHz": {"HSE06": 5.11, "DD-PBE0": 4.59, "r²SCAN": 4.29, "PBEsol": 4.01}, "principal_values_in_HSE06_MHz": [-11.6, -8.14, 5.47], "axis_of_b_in_HSE06": "0.00 0.85 0.52", "quadrupole_coupling_eQVzz/h_MHz": {"HSE06": -6.46, "DD-PBE0": -6.0, "r²SCAN": -5.62, "PBEsol": -5.04}, "η_in_HSE06": 0.23}, {"nucleus": "⁴⁷Ti", "count": 4, "place_Å": "0.00 -1.91 -2.37", "from_the_nearest_atom_with_the_most_spin_Å": 3.04, "neighbours": "6 O at 1.88 to 2.01 Å", "spin_on_each_atom": {"HSE06": 0.004, "DD-PBE0": 0.004, "r²SCAN": 0.004, "PBEsol": 0.008}, "spin_in_its_sphere_in_HSE06": {"s": 0.001, "p": 0.001, "d": 0.003}, "isotropic_a_MHz": {"HSE06": -1.32, "DD-PBE0": -1.26, "r²SCAN": -1.37, "PBEsol": -1.2}, "core's_part_of_a_in_HSE06_MHz": 0.04, "axial_b_MHz": {"HSE06": -0.27, "DD-PBE0": -0.26, "r²SCAN": -0.26, "PBEsol": -0.26}, "principal_values_in_HSE06_MHz": [-1.85, -1.19, -0.92], "axis_of_b_in_HSE06": "0.00 0.60 0.80", "quadrupole_coupling_eQVzz/h_MHz": {"HSE06": 7.11, "DD-PBE0": 7.1, "r²SCAN": 7.51, "PBEsol": 7.38}, "η_in_HSE06": 0.07}, {"nucleus": "¹⁷O", "count": 4, "place_Å": "0.00 -3.74 -1.93", "from_the_nearest_atom_with_the_most_spin_Å": 4.21, "neighbours": "3 Ti at 1.88 to 1.99 Å", "spin_on_each_atom": {"HSE06": -0.006, "DD-PBE0": -0.005, "r²SCAN": -0.005, "PBEsol": -0.003}, "spin_in_its_sphere_in_HSE06": {"p": -0.006}, "isotropic_a_MHz": {"HSE06": 0.21, "DD-PBE0": 0.18, "r²SCAN": 0.33, "PBEsol": 0.15}, "core's_part_of_a_in_HSE06_MHz": -0.33, "axial_b_MHz": {"HSE06": 0.34, "DD-PBE0": 0.27, "r²SCAN": 0.27, "PBEsol": 0.23}, "principal_values_in_HSE06_MHz": [0.88, -0.18, -0.07], "axis_of_b_in_HSE06": "0.00 0.37 0.93", "quadrupole_coupling_eQVzz/h_MHz": {"HSE06": -1.59, "DD-PBE0": -1.49, "r²SCAN": -1.36, "PBEsol": -1.24}, "η_in_HSE06": 0.62}, {"nucleus": "¹⁷O", "count": 8, "place_Å": "-1.89 1.88 -2.81", "from_the_nearest_atom_with_the_most_spin_Å": 3.87, "neighbours": "3 Ti at 1.93 to 1.98 Å", "spin_on_each_atom": {"HSE06": 0.002, "DD-PBE0": 0.004, "r²SCAN": 0.005, "PBEsol": 0.008}, "spin_in_its_sphere_in_HSE06": {"p": 0.002}, "isotropic_a_MHz": {"HSE06": -0.18, "DD-PBE0": -0.23, "r²SCAN": -0.37, "PBEsol": -0.29}, "core's_part_of_a_in_HSE06_MHz": 0.1, "axial_b_MHz": {"HSE06": -0.27, "DD-PBE0": -0.32, "r²SCAN": -0.35, "PBEsol": -0.45}, "principal_values_in_HSE06_MHz": [-0.73, 0.13, 0.06], "axis_of_b_in_HSE06": "-0.35 0.67 -0.65", "quadrupole_coupling_eQVzz/h_MHz": {"HSE06": -1.27, "DD-PBE0": -1.16, "r²SCAN": -1.0, "PBEsol": -0.86}, "η_in_HSE06": 0.56}, {"nucleus": "⁴⁷Ti", "count": 4, "place_Å": "-3.80 0.00 -0.05", "from_the_nearest_atom_with_the_most_spin_Å": 3.8, "neighbours": "6 O at 1.91 to 2.01 Å", "spin_on_each_atom": {"HSE06": 0.003, "DD-PBE0": 0.003, "r²SCAN": 0.004, "PBEsol": 0.005}, "spin_in_its_sphere_in_HSE06": {"d": 0.003}, "isotropic_a_MHz": {"HSE06": -0.42, "DD-PBE0": -0.45, "r²SCAN": -0.52, "PBEsol": -0.47}, "core's_part_of_a_in_HSE06_MHz": 0.05, "axial_b_MHz": {"HSE06": -0.07, "DD-PBE0": -0.11, "r²SCAN": -0.14, "PBEsol": -0.19}, "principal_values_in_HSE06_MHz": [-0.56, -0.36, -0.35], "axis_of_b_in_HSE06": "0.96 0.00 0.27", "quadrupole_coupling_eQVzz/h_MHz": {"HSE06": 16.8, "DD-PBE0": 16.5, "r²SCAN": 16.2, "PBEsol": 15.8}, "η_in_HSE06": 0.08}, {"nucleus": "¹⁷O", "count": 8, "place_Å": "3.77 1.89 -0.43", "from_the_nearest_atom_with_the_most_spin_Å": 4.24, "neighbours": "3 Ti at 1.93 to 1.97 Å", "spin_on_each_atom": {"HSE06": 0.002, "DD-PBE0": 0.002, "r²SCAN": 0.003, "PBEsol": 0.004}, "spin_in_its_sphere_in_HSE06": {"p": 0.001}, "isotropic_a_MHz": {"HSE06": -0.12, "DD-PBE0": -0.13, "r²SCAN": -0.2, "PBEsol": -0.14}, "core's_part_of_a_in_HSE06_MHz": 0.06, "axial_b_MHz": {"HSE06": -0.22, "DD-PBE0": -0.24, "r²SCAN": -0.26, "PBEsol": -0.29}, "principal_values_in_HSE06_MHz": [-0.55, 0.11, 0.09], "axis_of_b_in_HSE06": "0.90 0.41 -0.14", "quadrupole_coupling_eQVzz/h_MHz": {"HSE06": -1.24, "DD-PBE0": -1.14, "r²SCAN": -0.99, "PBEsol": -0.85}, "η_in_HSE06": 0.59}], "agreement_between_methods": {"about": "Each is against HSE06. The overlap is 1 − Σ|s − s′|/Σ(|s| + |s′|) over all atoms, and is 1 where their spins are the same. The counts and the mean are over the shells above that have a principal value of 5 MHz or more in HSE06, and the mean is of the changes' sizes, in the principal value whose axis lies nearest to that of HSE06's largest.", "DD-PBE0": {"overlap_of_the_atoms'_spins": 0.92, "shells_with_the_same_sign_of_a": "3 of 3", "same_strongest_shell": true, "mean_change_in_the_largest_principal_value_percent": 3}, "r²SCAN": {"overlap_of_the_atoms'_spins": 0.89, "shells_with_the_same_sign_of_a": "3 of 3", "same_strongest_shell": true, "mean_change_in_the_largest_principal_value_percent": 8}, "PBEsol": {"overlap_of_the_atoms'_spins": 0.8, "shells_with_the_same_sign_of_a": "3 of 3", "same_strongest_shell": true, "mean_change_in_the_largest_principal_value_percent": 13}}, "host_crystal": {"space_group": "I4_1/amd", "primitive_cell_Å": ["-3.7775 0.0000 0.0000", "0.0000 -3.7775 0.0000", "1.8888 1.8888 4.7904"], "supercell_matrix": [[2, -1, 2], [1, -2, -2], [4, 1, 1]], "nearest_image_Å": 12.8}, "run_times": ["a rough start in PBEsol or PBEsol+U, an HSE06 relaxation, and the couplings in HSE06 and then in the three other methods, in VASP (162 atoms): 20,158 s on 16 vCPUs (Intel Xeon).", "a rough start in PBEsol or PBEsol+U and an HSE06 relaxation of the other state, in VASP (162 atoms): 5,617 s on 16 vCPUs (AMD EPYC)."]}